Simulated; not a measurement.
{"formula": "Sn3TeS2", "space_group": "Immm", "property": "plasma frequency and Fermi velocity", "method": {"name": "r²SCAN+rVV10", "program": "The DFT code and BoltzTraP2 26.3.1", "known_error": "In our tests on 28 metals, its plasma frequencies missed the measured ones by 13% in the median and were mostly too high, most of all in the magnets Fe and FeSn, at 1.7 and 2.6 times the measured."}, "notes": ["The remaining notes are on the crystal's structure and ground state.", "The ground state's two gaps alone don't show whether spin–orbit coupling has inverted the bands."], "caution": "Some of these results are doubtful; see the notes after them.", "structure": {"cell": {"a": 4.209, "b": 6.024, "c": 12.608}, "sites": [["Sn", "2a", 0, 0, 0], ["Sn", "4i", 0, 0, 0.317], ["Te", "2d", 0.5, 0, 0.5], ["S", "4j", 0.5, 0, 0.1614]], "relaxed_in": "r²SCAN+rVV10", "starting_structure": "a calculated one from the Alexandria database"}, "values": {"plasma_frequency_eV": null, "rms_fermi_velocity_1e5_m_per_s": null, "resistivity_times_mean_free_path_1e-16_ohm_m2": null}, "ground_state": {"method": "r²SCAN+rVV10", "program": "dft", "energy_above_hull_meV_per_atom": 107, "magnetic_order": "none"}, "notes_on_the_results": {"notes": ["The sums over the Fermi surface are at 300 K, without spin–orbit coupling. The plasma frequency is Drude's, unscreened. All electrons are taken to have one mean free path λ, which isn't calculated. Correlations that make electrons heavier are left out. The figures below failed a check, so they are only a guide, and aren't given as values.", "The plasma frequency is 0.80 eV along b, 0.73 along c and 0.67 along a, with a root mean square of 0.74. The root-mean-square velocity is 4.89 × 10⁵ m/s. On their own k-mesh, these sums have 0.023 states per eV and atom at the Fermi level.", "The resistivity times λ is 415 × 10⁻¹⁶ Ω m² along b, 476 along c and 574 along a, with a harmonic mean of 480.", "These figures aren't settled: between the two densest k-meshes that were used, the lowest, the middle and the highest plasma frequency differ by 0.05, 0.12 and 0.08 eV, and their root mean square by 11%.", "These figures fail our check of the slopes at some points, where the interpolated ones are about 15% too shallow.", "The remaining notes are on the crystal's structure and ground state.", "The ground state's bands, in r²SCAN+rVV10, touch or overlap only slightly, and that functional can close a real gap."]}, "run_times": {"this_property": ["r²SCAN+rVV10 single point with band energies (6 atoms, 135 k-points, bands at 93 k-points): 12 s on 4 vCPUs (AMD EPYC).", "r²SCAN+rVV10 single point with band energies, 15 runs (6 atoms, 135 k-points): from 6 s (bands at 221 k-points) to 40 s (bands at 2,585 k-points) on 16 vCPUs, summing to 5.0 min.", "BoltzTraP2, band interpolation and Boltzmann transport, 4 runs (6 atoms, 2 bands): from 3 s (93 irreducible k-points) to 11 s (1,513 irreducible k-points) on 4 vCPUs (Intel Xeon), summing to 21 s.", "BoltzTraP2, band interpolation and Boltzmann transport, 2 runs (6 atoms, 2 bands): 59 s (4,232 irreducible k-points) and 11 min (12,926 irreducible k-points) on 32 vCPUs (AMD EPYC).", "Together these used 7.8 vCPU-hours."]}}